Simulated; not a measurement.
{"formula": "Y2Co4Si3P", "space_group": "P4mm", "property": "relaxed structure and formation energy", "method": {"name": "r²SCAN", "program": "dft", "known_error": "On magnetic metals in our tests, it missed measured formation enthalpies by 0.08 eV per atom and volumes by 2% on average. Its competing phases and elements may have used any of our builds. Put on one zero, their energies agreed within 0.13 meV per atom in nine of ten, but about one magnetic run in fifty ended in another state."}, "notes": ["A learned potential took the relaxation's first steps, and DFT finished it. No distortion of lower symmetry was looked for, except any that an order of spins or orbitals brings, so the crystal may be unstable against one.", "The hull is built from a list of measured and predicted phases of these elements, in the same method. Most of those were relaxed by a learned potential and then loosely by DFT, which in a few left the potential's cell as it was.", "In our tests the cohesive energies of 22 transition metals missed by 0.4 eV per atom on average, and a compound carries its elements' errors in proportion.", "The states at the Fermi level are averaged over about 0.1 eV.", "A label such as Y1 counts that element's sites, in the structure's order.", "Our list of phases has no other structure of this formula, so none was compared.", "r²SCAN puts the magnetic metals Cr, Fe and Co too low in energy beside many of their compounds, so one that has been made can seem unstable, most of all where that element is among its competing phases. In our tests, the formation energies of CoSb, Co₂P, Zr₂Co, HfCo₂, FeGe, FeSi and Cr₃Si lay about 0.1 to 0.2 eV per atom above measured ones, but those of Pt's alloys with Cr or Fe (CrPt₃, FePt, FePt₃ and Fe₃Pt) lay about as far below.", "r²SCAN can give a metal moments that are too large, or that the real one lacks, and can choose the wrong order."], "caution": "Some of these results are doubtful; see the notes after them.", "structure": {"cell": {"a": 3.864, "c": 9.558}, "sites": [["Y", "1a", 0, 0, 0], ["Y", "1b", 0.5, 0.5, 0.494], ["Co", "2c", 0.5, 0, 0.2405], ["Co", "2c", 0.5, 0, 0.749], ["Si", "1a", 0, 0, 0.3641], ["Si", "1a", 0, 0, 0.6258], ["Si", "1b", 0.5, 0.5, 0.869], ["P", "1b", 0.5, 0.5, 0.1269]], "relaxed_in": "r²SCAN", "before_relaxation": {"source": "a calculated one, made by putting other elements into a structure from the Materials Project or the Crystallography Open Database and relaxing it with the learned potential PET-OMat", "space_group": "P4mm", "cell": {"a": 3.859, "c": 9.673}, "sites": [["Y", "1a", 0, 0, 0], ["Y", "1b", 0.5, 0.5, 0.498], ["Co", "2c", 0.5, 0, 0.2428], ["Co", "2c", 0.5, 0, 0.7511], ["Si", "1a", 0, 0, 0.3697], ["Si", "1a", 0, 0, 0.6269], ["Si", "1b", 0.5, 0.5, 0.8717], ["P", "1b", 0.5, 0.5, 0.1238]]}}, "values": {"formation_energy_eV_per_atom": -0.841, "energy_above_hull_meV_per_atom": 9, "cohesive_energy_eV_per_atom": 5.29, "band_gap_eV": 0.0, "states_at_fermi_level_per_eV_per_atom": 0.44, "unenhanced_sommerfeld_coefficient_mJ_per_K2_per_mol_of_atoms": 1.04, "density_g_per_cm3": 6.15, "volume_Å3_per_atom": 14.27, "magnetic_order": "ferromagnetic", "kind_of_order_is_decided_in_this_method": false, "net_moment_μB_per_formula_unit": 1.34, "dimensions_of_bonding": 3, "is_polar": true, "nearest_neighbours_Å": {"Co–P": 2.22, "Co–Si": 2.25, "Y–P": 2.99, "Y–Si": 3.0}, "neighbours": {"Y1": "4 P at 2.99 Å, 8 Co (4 at 3.00 and 4 at 3.08 Å) and 4 Si at 3.01 Å [2 more Si at 3.48 to 3.58 Å]", "Y2": "8 Si (4 at 3.00 and 4 at 3.01 Å) and 8 Co (4 at 3.10 and 4 at 3.11 Å) [1 more Si at 3.58 Å]", "Co1": "2 P at 2.22 Å, 2 Si at 2.26 Å, 4 Co at 2.73 Å and 4 Y (2 at 3.00 and 2 at 3.10 Å)", "Co2": "4 Si (2 at 2.25 and 2 at 2.26 Å), 4 Co at 2.73 Å and 4 Y (2 at 3.08 and 2 at 3.11 Å)", "Si1 and Si2": "4 Co at 2.26 Å, 1 Si at 2.50 Å and 4 Y at 3.00 to 3.01 Å [1 more Y at 3.48 to 3.58 Å]", "Si3": "4 Co at 2.25 Å, 1 P at 2.47 Å and 4 Y at 3.01 Å [1 more Y at 3.58 Å]", "P": "4 Co at 2.22 Å, 1 Si at 2.47 Å and 4 Y at 2.99 Å"}, "shortest_distances_of_other_pairs_Å": {"Y–Y": 3.86}, "lowest_mixture_of_other_formulas": [{"formula": "YCo2Si2", "space_group": "I4/mmm", "share_of_atoms": 0.5, "formation_energy_eV_per_atom": -0.76, "structure_is_from": "the Materials Project"}, {"formula": "Co3Si", "space_group": "Fm-3m", "share_of_atoms": 0.2, "formation_energy_eV_per_atom": -0.24, "structure_is_by_analogy": true}, {"formula": "YP", "space_group": "Fm-3m", "share_of_atoms": 0.2, "formation_energy_eV_per_atom": -1.872, "structure_is_from": "the Materials Project"}, {"formula": "CoSi", "space_group": "P2_13", "share_of_atoms": 0.1, "formation_energy_eV_per_atom": -0.479, "structure_is_from": "the Materials Project"}], "energy_above_that_mixture_meV_per_atom": 9}, "notes_on_the_results": {"notes": ["Through its 4 P, Y1 shares edges with 4 Y, and corners with 4 Y (Y–P–Y 132°). That count leaves out Co and Si.", "The formation energy is relative to hcp Y (ferromagnetic in r²SCAN, unlike the real metal; the moments lower that metal by about 40 meV per Y atom), ferromagnetic fcc Co (lower in r²SCAN than its usual form), diamond Si and black P (measured enthalpies usually start from red P or else from white P, which lies higher).", "The magnetic order is undecided, since the lowest states are too close to rank with confidence."]}, "run_times": {"relaxation_and_ground_state": ["The learned potential PET-OMat, first guess at the structure, which DFT may not use (10 atoms): 9 s on 4 vCPUs (AMD EPYC).", "r²SCAN single point, 4 runs (10 atoms): from 14 s (256 k-points, light settings) to 54 s (600 k-points, spin-polarised) on 4 vCPUs (AMD EPYC), summing to 1.8 min.", "r²SCAN single point, 10 runs (spin-polarised): from 17 s (20 atoms, 128 k-points, light settings) to 2.4 min (40 atoms, 256 k-points) on 16 vCPUs (AMD EPYC), summing to 7.5 min.", "r²SCAN relaxation, 3 runs (spin-polarised): from 22 s (10 atoms, 256 k-points, 5 steps) to 91 s (40 atoms, 72 k-points, 5 steps) on 16 vCPUs (AMD EPYC), summing to 2.7 min.", "r²SCAN single point (10 atoms, 256 k-points, spin-polarised, light settings): 7.3 min on 4 vCPUs (AMD EPYC).", "r²SCAN single point (20 atoms, 128 k-points, spin-polarised, light settings): 45 s on 16 vCPUs (AMD EPYC).", "r²SCAN single point with band energies (10 atoms, 1,024 k-points, bands at 160 k-points, spin-polarised): 33 s on 16 vCPUs (AMD EPYC).", "Together these used 3.7 vCPU-hours."]}}